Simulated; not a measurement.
{"material": "amorphous La₀.₈Si₀.₂O₁.₆ on Si", "family": "amorphous insulators on silicon, germanium and other cubic channels", "design": {"channel": "Si", "host": "La", "guest": "Si", "share": 0.2, "nitrogen": 0}, "what": "one cell of amorphous La₀.₈Si₀.₂O₁.₆", "formula": "La28O56Si7", "method": "Quenched from the melt with the learned potential PET-MAD, which also gave the vibrations, and relaxed with its cell in r²SCAN (our DFT code). The gap with vibrations is from one snapshot, so its difference from the gap at rest is noisy. A gap is at Γ. It passes over one filled level for every 20 anions, and up to as many empty ones that are spread over fewer than ten atoms. The optical permittivity is from r²SCAN in VASP.", "check_against_measurements": {"summary": "This method failed its check, against internal photoemission from one group on 12 channels and photoemission from seven groups on silicon. Between channels, a change in the insulator's conduction edge over the channel's valence edge was 0.68 eV off (root mean square), where 0.5 was allowed and predicting no change gives 0.70. A change of insulator was 0.69 eV off for electrons, against 0.64, and 0.87 for holes, against 0.92. Without silica, both were about twice as far off as predicting no change. Against internal photoemission, the conduction edges of insulators other than silica lay 0.5 eV too low on silicon, on average, and 0.5 eV too high on germanium. Barriers for holes were 0.7 eV too high on average, and Al₂O₃'s and HfO₂'s on silicon 0.9 to 2.3 eV too high. Nine of the alloy channels weren't compared, SiGe among them. The channel's gap, which the barrier for electrons subtracts, is unchecked, as are the density, the permittivity and the bonds.", "properties": {}}, "caveats": ["By our own rule, a cell is partly crystallised if its cations' strongest Bragg peak is over half a perfect crystal's. Glassy ones have 0.15 to 0.4 of it, and some lie between.", "The hybrid's gaps of these glasses can miss those of real films by about 2 eV either way. Silica's is 9.9 eV against a measured 8.9 (Afanas'ev and Stesmans, 2000)."], "quench_ps": 13.8, "partly_crystallised": false, "density_g_cm3": 5.686, "optical_permittivity_zz": 3.852, "gap_ev": {"r2scan": 4.043, "hse06": 5.084, "dielectric_dependent_pbe0": 5.912, "dielectric_dependent_pbe0_with_vibrations": 5.811}, "cations": {"La": {"anions_around": 6.964, "median_bond_angstrom": 2.509}, "Si": {"anions_around": 4.0, "median_bond_angstrom": 1.634}}, "largest_force_left_ev_angstrom": 0.022, "structure_from_learned_potential": {"lattice_angstrom": [[11.308, 0.0, 0.0], [0.0, 11.308, 0.0], [0.0, 0.0, 11.308]], "sites_fractional": [["La", 0.2821, 0.2486, 0.2674], ["O", 0.8384, 0.0405, 0.0496], ["O", 0.7657, 0.4239, 0.1694], ["La", 0.8358, 0.2221, 0.9189], ["Si", 0.6353, 0.6015, 0.8451], ["O", 0.2063, 0.1772, 0.998], ["La", 0.5154, 0.7374, 0.1109], ["O", 0.96, 0.2821, 0.0689], ["O", 0.0517, 0.6197, 0.5602], ["O", 0.1667, 0.5908, 0.8119], ["O", 0.424, 0.7406, 0.3389], ["La", 0.0894, 0.0298, 0.4178], ["O", 0.1411, 0.5379, 0.0807], ["O", 0.3584, 0.3356, 0.9203], ["Si", 0.3458, 0.2034, 0.9778], ["La", 0.5643, 0.3783, 0.119], ["O", 0.4668, 0.3862, 0.6385], ["La", 0.1965, 0.0106, 0.8198], ["La", 0.2103, 0.7581, 0.6294], ["O", 0.6757, 0.8636, 0.1373], ["O", 0.7396, 0.5724, 0.7456], ["La", 0.5433, 0.2672, 0.7953], ["O", 0.9917, 0.9137, 0.2612], ["O", 0.0892, 0.1705, 0.2748], ["O", 0.9412, 0.4372, 0.8606], ["O", 0.4759, 0.8922, 0.9958], ["O", 0.5024, 0.2915, 0.3237], ["La", 0.0944, 0.4275, 0.5082], ["La", 0.3297, 0.2217, 0.5894], ["La", 0.9601, 0.6163, 0.7605], ["La", 0.4823, 0.908, 0.7883], ["Si", 0.0057, 0.166, 0.6733], ["O", 0.5857, 0.0632, 0.3893], ["O", 0.7881, 0.7687, 0.4096], ["La", 0.0369, 0.0703, 0.1018], ["O", 0.2174, 0.8337, 0.3843], ["O", 0.5812, 0.8935, 0.588], ["La", 0.7411, 0.5775, 0.3102], ["La", 0.8889, 0.2783, 0.2846], ["La", 0.1332, 0.3667, 0.8861], ["O", 0.2855, 0.8175, 0.8271], ["O", 0.3179, 0.9387, 0.6281], ["O", 0.5612, 0.4847, 0.885], ["La", 0.6983, 0.0768, 0.5914], ["O", 0.9577, 0.279, 0.6023], ["O", 0.0269, 0.182, 0.8149], ["O", 0.6839, 0.6714, 0.9615], ["O", 0.8354, 0.824, 0.7029], ["La", 0.4231, 0.9408, 0.4566], ["La", 0.8079, 0.8532, 0.9535], ["O", 0.8789, 0.0956, 0.3969], ["O", 0.6424, 0.2439, 0.9757], ["O", 0.6919, 0.2552, 0.4551], ["O", 0.9094, 0.6481, 0.2121], ["O", 0.8794, 0.4423, 0.4246], ["O", 0.2071, 0.3641, 0.6955], ["La", 0.5937, 0.0496, 0.0524], ["Si", 0.288, 0.7467, 0.2923], ["La", 0.7597, 0.3971, 0.5865], ["La", 0.0039, 0.7279, 0.3672], ["O", 0.3969, 0.1108, 0.8781], ["O", 0.4206, 0.1925, 0.0999], ["O", 0.9548, 0.6959, 0.9439], ["O", 0.1024, 0.9319, 0.9764], ["O", 0.556, 0.555, 0.2252], ["O", 0.3468, 0.6162, 0.5762], ["O", 0.669, 0.9865, 0.8622], ["O", 0.0991, 0.4219, 0.2808], ["O", 0.6861, 0.1868, 0.2255], ["O", 0.9155, 0.0447, 0.6687], ["La", 0.7901, 0.9477, 0.2928], ["La", 0.1665, 0.7379, 0.9771], ["La", 0.6806, 0.7237, 0.5892], ["Si", 0.9492, 0.9001, 0.661], ["O", 0.5432, 0.6886, 0.7718], ["O", 0.7336, 0.2409, 0.7228], ["O", 0.3242, 0.4478, 0.2025], ["O", 0.2816, 0.3609, 0.4463], ["O", 0.3008, 0.1029, 0.4135], ["O", 0.0551, 0.8618, 0.7484], ["La", 0.4385, 0.5056, 0.4205], ["La", 0.9217, 0.514, 0.0631], ["O", 0.2934, 0.7728, 0.1527], ["La", 0.371, 0.5228, 0.7537], ["O", 0.1294, 0.1169, 0.6198], ["Si", 0.1929, 0.5046, 0.2108], ["Si", 0.6112, 0.2003, 0.3481], ["O", 0.6353, 0.5451, 0.4899], ["O", 0.5102, 0.1228, 0.6476], ["O", 0.2094, 0.6211, 0.3042], ["O", 0.9984, 0.8727, 0.5304]]}, "structure_after_r2scan": {"lattice_angstrom": [[11.533, -0.071, -0.017], [-0.071, 11.198, 0.153], [-0.017, 0.153, 11.267]], "sites_fractional": [["La", 0.2927, 0.2446, 0.2646], ["O", 0.8392, 0.0313, 0.0501], ["O", 0.766, 0.4283, 0.1681], ["La", 0.8396, 0.2272, 0.9161], ["Si", 0.6276, 0.6031, 0.8421], ["O", 0.2103, 0.1795, 0.998], ["La", 0.5044, 0.7394, 0.1152], ["O", 0.9606, 0.2807, 0.0726], ["O", 0.0432, 0.6216, 0.5684], ["O", 0.1587, 0.583, 0.8159], ["O", 0.4151, 0.7342, 0.3434], ["La", 0.0944, 0.0279, 0.4167], ["O", 0.1391, 0.5366, 0.0871], ["O", 0.357, 0.3438, 0.9156], ["Si", 0.3465, 0.2081, 0.9719], ["La", 0.5739, 0.3782, 0.1146], ["O", 0.4635, 0.3881, 0.6368], ["La", 0.1986, 0.0116, 0.8219], ["La", 0.2044, 0.7587, 0.6299], ["O", 0.6624, 0.8636, 0.1479], ["O", 0.7352, 0.5748, 0.7489], ["La", 0.5483, 0.2722, 0.7925], ["O", 0.9925, 0.9152, 0.2641], ["O", 0.1052, 0.1653, 0.2674], ["O", 0.9366, 0.432, 0.8629], ["O", 0.4707, 0.8979, 0.9948], ["O", 0.5105, 0.2902, 0.3211], ["La", 0.1172, 0.4383, 0.5185], ["La", 0.3332, 0.2115, 0.5923], ["La", 0.9533, 0.6165, 0.7635], ["La", 0.4803, 0.9045, 0.7861], ["Si", 0.0107, 0.1674, 0.6713], ["O", 0.5911, 0.0613, 0.394], ["O", 0.7895, 0.773, 0.4088], ["La", 0.0378, 0.0697, 0.1019], ["O", 0.2151, 0.832, 0.3889], ["O", 0.5802, 0.8898, 0.5888], ["La", 0.7367, 0.586, 0.3027], ["La", 0.9, 0.2862, 0.2923], ["La", 0.1311, 0.3669, 0.8863], ["O", 0.2841, 0.8118, 0.8274], ["O", 0.3228, 0.9403, 0.6277], ["O", 0.5593, 0.4831, 0.8885], ["La", 0.6976, 0.0751, 0.5987], ["O", 0.9677, 0.2844, 0.5986], ["O", 0.0281, 0.1798, 0.8146], ["O", 0.6685, 0.6821, 0.9548], ["O", 0.8362, 0.8274, 0.7041], ["La", 0.4267, 0.937, 0.4553], ["La", 0.8026, 0.8508, 0.9514], ["O", 0.8904, 0.102, 0.3892], ["O", 0.65, 0.2457, 0.9711], ["O", 0.6998, 0.2554, 0.4526], ["O", 0.9064, 0.653, 0.208], ["O", 0.8752, 0.4573, 0.4179], ["O", 0.2103, 0.3581, 0.6972], ["La", 0.5945, 0.0491, 0.0485], ["Si", 0.2807, 0.7437, 0.2979], ["La", 0.7687, 0.4017, 0.5796], ["La", 0.9969, 0.7259, 0.3697], ["O", 0.3919, 0.119, 0.8681], ["O", 0.4254, 0.1939, 0.0917], ["O", 0.9513, 0.6954, 0.9454], ["O", 0.1107, 0.9328, 0.9805], ["O", 0.5543, 0.5555, 0.2184], ["O", 0.3127, 0.5962, 0.5696], ["O", 0.6666, 0.9847, 0.858], ["O", 0.0957, 0.4169, 0.289], ["O", 0.6895, 0.1829, 0.2242], ["O", 0.9187, 0.0471, 0.6647], ["La", 0.7928, 0.9565, 0.2869], ["La", 0.1628, 0.7352, 0.9775], ["La", 0.6846, 0.7245, 0.5868], ["Si", 0.9516, 0.9015, 0.6626], ["O", 0.5353, 0.6829, 0.7605], ["O", 0.7356, 0.244, 0.7205], ["O", 0.319, 0.4518, 0.2123], ["O", 0.2884, 0.3519, 0.4465], ["O", 0.3078, 0.0978, 0.4134], ["O", 0.0545, 0.862, 0.7526], ["La", 0.439, 0.5012, 0.4216], ["La", 0.9268, 0.5114, 0.0686], ["O", 0.286, 0.7706, 0.1568], ["La", 0.3663, 0.5181, 0.7527], ["O", 0.1312, 0.1148, 0.6205], ["Si", 0.1886, 0.5025, 0.2191], ["Si", 0.618, 0.1995, 0.3475], ["O", 0.6347, 0.5484, 0.4869], ["O", 0.5156, 0.1229, 0.6497], ["O", 0.199, 0.6186, 0.3121], ["O", 0.0009, 0.8714, 0.5334]]}, "run_times": ["r²SCAN and HSE06 on the channel's crystal in our DFT code (8 atoms): 26 s on 16 vCPUs (Intel Xeon).", "melt, quench and vibrations of the glass with PET-MAD, 6 runs (91 atoms): 763 to 1,144 s each on 4 vCPUs (Intel Xeon).", "r²SCAN relaxation of the glass in our DFT code, 6 runs (91 atoms): 180 to 575 s each on 16 vCPUs (AMD EPYC, Intel Xeon).", "levels of the glass in our DFT code, once with HSE06 and twice with dielectric-dependent PBE0, 6 runs (91 atoms): 192 to 446 s each on 16 vCPUs (AMD EPYC, Intel Xeon).", "melt and quench of the insulator on the channel with PET-MAD, 10 runs (208 atoms): 545 to 1,108 s each on 16 vCPUs (AMD EPYC, Intel Xeon).", "r²SCAN relaxation of the stack in our DFT code, 10 runs (208 atoms): 118 to 236 s each on 16 vCPUs (AMD EPYC, Intel Xeon)."]}